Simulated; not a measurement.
{"formula": "ZnAlBS4", "space_group": "I-4", "property": "relaxed structure and formation energy", "method": {"name": "r²SCAN", "program": "dft", "known_error": "On compounds other than oxides and halides in our tests, it missed measured formation enthalpies by 0.06 eV per atom and volumes by 1.6% on average. Its competing phases and elements may have used any of our builds. Put on one zero, their energies agreed within 0.13 meV per atom in nine of ten, but about one magnetic run in fifty ended in another state."}, "notes": ["A learned potential took the relaxation's first steps, and DFT finished it. No distortion of lower symmetry was looked for, except any that an order of spins or orbitals brings, so the crystal may be unstable against one.", "The hull is built from a list of measured and predicted phases of these elements, in the same method. Most of those were relaxed by a learned potential and then loosely by DFT, which in a few left the potential's cell as it was.", "Our list of phases has no other structure of this formula, so none was compared.", "The gap in r²SCAN is typically 20 to 30% too narrow, by our tests."], "values": {"formation_energy_eV_per_atom": -0.893, "energy_above_hull_meV_per_atom": 28, "cohesive_energy_eV_per_atom": 4.19, "band_gap_eV": 3.45, "gap_is_direct": false, "least_direct_gap_eV": 3.52, "density_g_per_cm3": 2.93, "volume_Å3_per_atom": 18.73, "magnetic_order": "none", "dimensions_of_bonding": 3, "is_polar": false, "nearest_neighbours_Å": {"B–S": 1.93, "Al–S": 2.27, "Zn–S": 2.33}, "neighbours": {"Zn": "4 S at 2.33 Å [ZnS₄ tetrahedron]", "Al": "4 S at 2.27 Å [AlS₄ tetrahedron]", "B": "4 S at 1.93 Å", "S": "1 B at 1.93 Å, 1 Al at 2.27 Å and 1 Zn at 2.33 Å"}, "shortest_distances_of_other_pairs_Å": {"Zn–Al": 3.78}, "lowest_mixture_of_other_formulas": [{"formula": "ZnAl2S4", "space_group": "Fd-3m", "share_of_atoms": 0.5, "formation_energy_eV_per_atom": -1.204, "structure_is_from": "the Materials Project"}, {"formula": "B2S3", "space_group": "Cm", "share_of_atoms": 0.357, "formation_energy_eV_per_atom": -0.5, "structure_is_from": "our own calculations"}, {"formula": "ZnS", "space_group": "F-43m", "share_of_atoms": 0.143, "formation_energy_eV_per_atom": -0.982, "structure_is_from": "the Materials Project"}], "energy_above_that_mixture_meV_per_atom": 28}, "structure": {"cell": {"a": 5.352, "c": 9.155}, "sites": [["Zn", "2a", 0, 0, 0], ["Al", "2b", 0, 0, 0.5], ["B", "2c", 0, 0.5, 0.25], ["S", "8g", 0.213, 0.2765, 0.36]], "relaxed_in": "r²SCAN", "before_relaxation": {"source": "a calculated one, made by putting other elements into a structure from the Materials Project or the Crystallography Open Database and relaxing it with the learned potential PET-OMat", "space_group": "I-4", "cell": {"a": 5.402, "c": 9.154}, "sites": [["Zn", "2a", 0, 0, 0], ["Al", "2b", 0, 0, 0.5], ["B", "2c", 0, 0.5, 0.25], ["S", "8g", 0.2116, 0.2764, 0.3588]]}}, "notes_on_the_results": {"notes": ["Through its 4 S, Zn shares corners with 4 Al and 4 B. Through its 4 S, Al shares corners with 4 Zn and 4 B. Through its 4 S, B shares corners with 4 Zn and 4 Al.", "The formation energy is relative to hcp Zn, fcc Al, α-rhombohedral B and orthorhombic S₈.", "No moments survive from a start with parallel spins.", "The band gap is indirect, from a point near k = (0.54, 0.05, 0) to Γ. The least direct gap lies at Γ. Here k is in the reciprocal axes of the conventional cell."]}, "run_times": {"relaxation_and_ground_state": ["The learned potential PET-MAD, first guess at the structure, which DFT may not use (7 atoms): 10 s on 4 vCPUs (Intel Xeon).", "r²SCAN single point, 2 runs (7 atoms): 11 s (75 k-points, spin-polarised) and 11 s (300 k-points) on 4 vCPUs (AMD EPYC).", "r²SCAN relaxation (7 atoms, 75 k-points, 4 steps): 8 s on 4 vCPUs (AMD EPYC).", "r²SCAN single point with band energies, 3 runs (7 atoms, 75 k-points): from 5 s (bands at 15 k-points) to 11 s (bands at 81 k-points) on 4 vCPUs (AMD EPYC), summing to 22 s.", "Together these used 4.1 vCPU-minutes."]}}